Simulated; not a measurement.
{"formula": "TaNiVS4", "space_group": "Imma", "property": "magnetocrystalline anisotropy and orbital moments", "method": {"name": "r²SCAN with spin–orbit coupling, in the projected form, by second variation, summed by tetrahedra, without the spins' canting", "program": "dft", "known_error": "On 20 ferromagnetic metals in our tests, given their measured structures and orders, it had the measured easy direction for 16 and the anisotropy constant within a factor of two for 10, but another order can reverse its sign. r²SCAN has no unique form for spins that can tilt. On 60 random magnets with small cells, in the DFT code but with smearing, older PAW data and coarser k-meshes, the spin–orbit part in its multicollinear form, which we trust less, differed from the projected form's by a median of 21%, and had the other sign for 6."}, "notes": ["With so heavy an element, second variation can be a third off a self-consistent result.", "The anisotropy is for 0 K, and includes the dipolar energy. We haven't tested the orbital moments against measurements.", "An element's sites are numbered as they come in the structure.", "The remaining notes are on the crystal's structure and ground state.", "Without a U, r²SCAN can turn an insulating sulfide or selenide with moments into a metal, as r²SCAN did GaV₄S₈ in our tests, though most such metals had no gap in HSE06 either.", "r²SCAN can give a metal moments that are too large, or that the real one lacks, and can choose the wrong order."], "structure": {"cell": {"a": 6.981, "b": 7.204, "c": 9.62}, "sites": [["Ni", "4e", 0, 0.25, 0.6234], ["Ta", "4c", 0.25, 0.25, 0.25], ["V", "4a", 0, 0, 0], ["S", "8h", 0, -0.0059, 0.7461], ["S", "8i", 0.2359, 0.25, 0.9963]], "relaxed_in": "r²SCAN", "starting_structure": "a calculated one from the Alexandria database"}, "values": {"anisotropy_constant_MJ_per_m3": 0.72, "anisotropy_energy_meV_per_magnetic_atom": 0.27, "easy_axis": "b", "hard_axis": "c", "direction_is_clear_of_the_k_point_error": true, "spin_magnetisation_T": 0.16, "orbital_moments_μB": {"spins along b": {"Ni": 0.079, "Ta": -0.03, "V": -0.009, "S2": -0.003}, "spins along a": {"Ni": 0.048, "Ta": -0.017, "V": -0.015, "S2": 0.0}}}, "ground_state": {"method": "r²SCAN", "program": "dft", "energy_above_hull_meV_per_atom": 56, "magnetic_order": "ferrimagnetic"}, "notes_on_the_results": {"notes": ["In the calculated order, spins are parallel out to 3.60 Å, and opposed in all of the Ni–V pairs at 4.05 Å and in all at 4.10 Å. The real crystal's pattern can be another.", "Spin–orbit coupling is added to the collinear state by second variation. In r²SCAN the spin moments within atomic spheres are Ni −0.64, Ta 0.13, V 1.90, S1 −0.03, S2 −0.05 μB. The magnetic atoms are taken to be those of Ni and V.", "The easiest direction is b. Spins along a cost 0.272 meV per magnetic atom more, and along c, the hardest, 0.331. The barrier between the first two is K = 0.72 MJ/m³, to within about 0.03 from the k-points and how they are summed.", "In meV per magnetic atom, the energy along a less that along b is made of +0.256 from spin–orbit coupling in second variation with smearing, +0.008 from removing the smearing and +0.008 from the dipolar fields between the atoms (without a sample's shape). Half the change in each element's spin–orbit energy is Ni +0.118, Ta +0.167, V −0.017, S −0.011. That splits what two elements cause together equally between them, and would add up to the first part if second order were exact.", "Orbital moments are means over a site's atoms, projected on orthogonalised (Löwdin) atomic orbitals, in second variation, and positive where parallel to the atom's spin.", "The anisotropy field 2|K|/M would be 11.2 T and the hardness 5.88, but no field, magnetic hardness or energy product is given as a value where μ₀M is under 0.2 T.", "The dipolar part is summed over the spin density of the run without spin–orbit coupling. It leaves out each atom's field on itself, taking an atom to be all the points that lie nearest to it.", "In its projected form, r²SCAN sees the spin density only along the direction that is being tested, so a tilt of the spins away from that direction has no exchange field. Symmetry lets the spins cant when they lie along some of these directions. The projected form leaves out the energy of that canting, which can exceed the whole anisotropy, and reverse its sign.", "The finest k-mesh has 1,728 points. The directions' energies are summed on it by tetrahedra, which have no smearing but converge more slowly with the k-mesh. The density, the spin and orbital moments and the elements' shares have a Gaussian smearing of 0.1 eV. The PAW data and the cutoff, of 528 eV, are the defaults of the DFT code."]}, "run_times": {"this_property": ["r²SCAN single point (14 atoms, 6×6×6 k-mesh, spin-polarised): 43 s on 4 vCPUs (Intel Xeon).", "NumPy and SciPy, dipolar sum over the spin density: 9 s on 4 vCPUs (Intel Xeon).", "r²SCAN single point with force-theorem magnetic anisotropy, continued from the converged state (14 atoms, 6×6×6 k-mesh, 12×12×12 k-mesh for the non-self-consistent bands, spin-polarised): 4.8 min on 4 vCPUs (Intel Xeon).", "Together these used 22 vCPU-minutes."]}}